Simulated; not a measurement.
{"formula": "Sr6Ca7", "space_group": "R-3m", "property": "Bader charges", "method": {"name": "r²SCAN, with Bader's analysis of the density", "program": "our DFT code", "known_error": "In our tests on over 100 crystals, our DFT code's and VASP's mean charges of an element differed by 0.01 e in the median, and by about 0.3 e at most, in perchlorates, where our DFT code's match a calculation with all the electrons."}, "notes": ["Sites are numbered by element in the order of the structure's list, and are given only where an element's atoms differ by 0.05 e or more.", "A range is over the atoms of one site, which the magnetic order or its distortion makes unlike.", "A Bader charge is not an oxidation state: in a salt it's usually smaller, and in an alloy it also counts how the atoms share the space.", "Our own script averages the atoms' charges, and gives any maximum of the density on a bond between two like atoms of a non-metal or metalloid to those atoms.", "Electrons between the atoms, as in an electride, count as an atom's unless the density has a maximum there."], "caution": "Some of these results are doubtful; see the notes after them.", "values": {"mean_charges_e": {"Sr": 0.72, "Ca": null}, "charges_of_unlike_sites_e": {"Sr1": 0.74, "Sr2": 0.99, "Sr3": {"from": 0.39, "to": 0.48}}, "mean_basin_volumes_Å3": {"Sr": 41.0, "Ca": 51.6}, "electrons_outside_the_atoms_per_formula_unit": null}, "structure": {"cell": {"a": 7.51, "c": 40.378}, "sites": [["Sr", "6c", 0, 0, 0.1676], ["Sr", "6c", 0, 0, 0.3498], ["Sr", "6c", 0, 0, 0.452], ["Ca", "3a", 0, 0, 0], ["Ca", "18h", 0.1662, 0.8338, 0.7431]], "relaxed_in": "r²SCAN", "starting_structure": "a calculated one from the Alexandria database"}, "ground_state": {"method": "r²SCAN", "program": "our DFT code", "energy_above_hull_meV_per_atom": 7, "magnetic_order": "ferromagnetic", "kind_of_order_is_decided_in_this_method": false}, "notes_on_the_results": {"notes": ["The density has maxima away from the nuclei, whose 2.65 electrons per formula unit belong to no atom.", "Some are so faint that a small change of the density could remove them. Ca has −0.24 e with them and about −0.36 without, so its charge is not settled.", "The basins leave out 8% of the cell, where the density is under 0.001 electrons per bohr³ or belongs to no atom.", "The remaining notes are on the crystal's structure and ground state.", "The magnetic order is undecided, since no other order was obtained on this structure. DFT often gives a metal weak moments that the real one lacks, so this one's may not be real.", "A distortion to a lower symmetry shifts atoms by up to 0.03 Å, which is averaged out in the structure that is given."]}, "run_times": {"this_property": ["Our DFT code, r²SCAN single point with Bader charges, 2 runs (13 atoms, 196 k-points, spin-polarised): 6.9 to 11 min each on 16 vCPUs (AMD EPYC)."]}}